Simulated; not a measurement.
{"film": "amorphous AlN", "gas": "N₂", "method": "Plane-wave PAW DFT in VASP 6.6.1, at Γ, in fixed periodic cells with one neutral molecule or atom of the gas. The learned potential PET-MAD-S 1.6, with D3, proposed the sites and paths, and chose the optimiser's steps. Any structure here was then relaxed on r²SCAN+rVV10's own forces, with a cutoff of 400 eV and VASP's standard PAW datasets for most non-metals. Those settings also gave the vibrations, and leave multiple bonds such as N₂'s about 1% too long. Energies are single points at those structures, with more accurate datasets and a cutoff of 600 eV, in r²SCAN+rVV10, rev-vdW-DF2, PBE0-D3(BJ) and r²SCAN. The last lacks long-range dispersion, and any of them may prefer another site or path than the first's. Spin is assumed to be absent. Energies have no zero-point or thermal term, unless they say so.", "cells": "The film is modelled by 6 periodic cells, with no surface, which were chosen from 12 for a low energy and a wide gap. First the learned potential PET-MAD-S 1.6 quenched them from the melt at a median of about 100 K/ps, with springs to keep hot anions from pairing. r²SCAN, in an earlier build of our DFT code, then aged each by keeping whichever of over 100 local disturbances lowered it, and r²SCAN+rVV10 relaxed it to zero stress. This case tried 5 of them, with their atoms relaxed again in VASP.", "check_against_measurements": "This case has no verdict of its own. r²SCAN+rVV10's medians, with zero-point energy, were compared with measurements by marks that were set beforehand. Plain, melt-quenched amorphous SiO₂ passes, against silica glass. For He, Ne, H₂, O₂, Ar and N₂ the barriers to diffusion are off by 0.11 eV (14%) on average, and the permeabilities, at 200 to 1,000 °C, by a factor of 5. With Kr too, the permeabilities' activation energies are off by 0.16 eV (19%). Ar's barriers are too high, and O₂'s and N₂'s too low. SiO₂ of ordinary density that was built by bond switching is too open: its permeabilities are about 30 times too high, and their activation energies just miss their mark of 25%. A looser set of four barriers to diffusion, whose real films may differ from these cells, is off by 44%, and misses its mark of 35%. He's in amorphous ZrSiO₄ is within 1%, and water's is too low by under 10% in SiO₂ and by about a quarter in porous SiCOH, but H₂'s in hydrogenated carbon is six times too high. Against membranes that probably have pores or defects, with no mark, the activation energies of He and H₂ in SiC:H are six to eight times too high, and in the most methylated SiCOH, He's is about 20% too high and CO₂'s a third of the measured one. So a deposited film may pass a gas far more easily than these cells do.", "known_errors": "These are of the barrier to permeation in r²SCAN+rVV10, with percentages of the values' mean size. A case's cells scatter by 0.42 eV (37%) on average, as a standard deviation, so a median of five is itself rough. In cells of 22 films, nearly all of light elements, eight k-points or single points in a second code (our DFT code) each moved it by under 0.01 eV (under 1%) on average. Relaxing at the final settings moved it by 0.02 eV (1%), mostly through one cell that fell by a fifth. In the learned potential, eight copies of the cell with one molecule lowered it by 0.04 eV (3%) on average, and by up to 0.12 eV, in the 20 that converged. A harder search from another seed gave the same value, to 0.03 eV, in 24 of 28 cells, a lower one in two, a higher one in one, and no path in one. ", "film_alone": {"atoms_in_a_cell": {"Al": 54, "N": 54}, "density_g_per_cm3": 3.12, "median_gap_at_Γ_eV": {"r²SCAN+rVV10": 2.69, "rev-vdW-DF2": 2.27, "PBE0-D3(BJ)": 4.21, "r²SCAN": 2.74}}, "definitions": "A cell's path is the lowest that was found on which the gas can go on without end, in any one direction, through the periodic film. A window is a narrow place between two voids, and a top is a maximum of the energy along a path. The barrier to permeation is the highest top's energy minus the free gas's, and is negative where the whole path lies below that. The barrier to diffusion is that top's energy minus the cell's lowest site's, for a gas that has come to equilibrium among the sites. The gas has to stay whole, with no new covalent bond, though it may bind to a metal's ion, and H₂O, NH₃, HF and H₂ to any cation. Nothing here includes pinholes, cracks, grain boundaries, pores wider than a cell or transport after a reaction, any of which can carry far more in a real film.", "cells_with_a_value": 0, "doubts": ["Some of these results are doubtful; see the notes after them."], "notes_on_the_results": {"doubts": ["The gas broke up or bonded to the film in 314 of the learned potential's 686 relaxations to a site, and in r²SCAN+rVV10's runs at 1 of 10 sites and tops. Those runs are left out. Many starts force it into tight places, so that share isn't a likelihood. Such a reaction could hold it more tightly, or carry it through in another form. A path also has to go round any hop in which it reacts, which can make the barrier far higher.", "There is no value in cells 1, 2, 3, 4 and 5. The learned potential found no endless path on which the gas that it was shown stays whole, so DFT had none to try."]}, "run_times": ["r²SCAN+rVV10 relaxation and vibrations of the free gas, in VASP (2 atoms): 443 s on 16 vCPUs (Intel Xeon).", "single points in r²SCAN+rVV10, then rev-vdW-DF2, then r²SCAN, then PBE0-D3(BJ), in VASP, 11 runs (2 to 110 atoms): 156 to 1,251 s each on 16 vCPUs (AMD EPYC, Intel Xeon).", "r²SCAN+rVV10 relaxation of the film alone, in VASP, 6 runs (108 atoms): 91 to 372 s each on 16 vCPUs (AMD EPYC, Intel Xeon).", "the search for sites and paths with the learned potential PET-MAD-S 1.6, 5 runs (110 atoms): 950 to 1,816 s each on 16 vCPUs (AMD EPYC).", "r²SCAN+rVV10 relaxation of the gas at a site, in VASP, 10 runs (110 atoms): 165 to 446 s each on 16 vCPUs (AMD EPYC, Intel Xeon).", "single points in r²SCAN+rVV10, in VASP, 5 runs (108 atoms): 167 to 271 s each on 16 vCPUs (AMD EPYC, Intel Xeon).", "r²SCAN+rVV10 vibrations of the gas in the held film, in VASP, 5 runs (110 atoms): 555 to 818 s each on 16 vCPUs (AMD EPYC, Intel Xeon)."]}